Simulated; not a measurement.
{"title": "The residual resistivity of Mo2N (fcc metal with ordered N in half of its octahedral holes) with O on sites of N, 6.2 for each 100 of all its sites, which is 19% of its N sites", "composition, at.%": {"Mo": 66.7, "N": 27.1, "O": 6.2}, "the perfect crystal": "Mo2N (fcc metal with ordered N in half of its octahedral holes), I4_1/amd (141)", "series": ["The residual resistivity of Mo2N (fcc metal with ordered N in half of its octahedral holes) with O on sites of N", "The residual resistivity of Mo2N (fcc metal with ordered N in half of its octahedral holes) with defects, about 6 for each 100 of all the crystal's sites", "The residual resistivity of nitrides with O on sites of N, about 6 for each 100 of all the crystal's sites"], "method": "The Kubo–Greenwood formula, summed by our own script on the levels and velocities of plane-wave PAW DFT in VASP 6.6.1, in r²SCAN, PBEsol and LDA, all on structures that PBEsol relaxed at 520 eV on 2×2×2 k-points. Each method has one self-consistent run on each cell, on 8 other inequivalent k-points, at 400 eV, with a Gaussian smearing of 0.1 eV and the PBE PAW datasets N, O and Mo. The runs have no spin, and no moments were tried. A periodic cell conducts perfectly by itself, so each one's conductivity, as a mean over directions, was summed with an added scattering rate η of 0.1 to 0.5 eV (a Lorentzian's half width), and fitted to 1/(ρ + aη) + cη. The result is the cells' mean ρ, and the extrapolation is our own. The atoms are at rest, so it leaves out phonons, as well as grain boundaries, surfaces, spin–orbit coupling and localisation beyond the cell.", "structures found by": "Three supercells of different shapes each had 128 Mo and 64 N sites. In each, 12 random N atoms were replaced by O. Each cell was shaken and relaxed on the learned potential PET-MAD, and PBEsol then relaxed its atoms and its cell. The disorder is frozen in, and wasn't annealed. We didn't calculate whether the crystal would hold so much, or would hold it in this form, so a real film may instead have other defects, clusters or a second phase.", "our tests": "We compared about 680 of our results with about 3 defects for each 100 sites, in PBEsol, with the dilute limit by another method and program, which they needn't match exactly. In hosts with ample carriers, about 530 defects with no spin gave a median of 0.99 times that limit, with four fifths between 0.78 and 1.22 times, and all between 0.3 and 2.5. Another 70 weak scatterers, whose limit is under 5 µΩ·cm, gave 0.8 to 2.3 times, and 34 that were run with spin 0.2 to 1.9. In semimetals and other hosts with few carriers, 46 gave 0.1 to 3.3 times. That leaves out the cases that we call unresolved and ten whose guests lay in another place, and no larger amount was compared. The functionals share these errors, so their spread is no bound on them.", "lab check": "This method narrowly passed its lab check on crystals. r²SCAN (or PBEsol, for three with moments) was off by a factor of 1.32 on average, where our limit for passing is 1.35, against the measured residual resistivities of 21 crystals with 2 to 26% of vacancies or solutes. It gave 0.6 to 1.3 times the measured value, but 3.5 times for one nitride whose perfect crystal is unstable. It put in the right order all ten pairs that differ only in amount, and whose measured values differ by over 20%. None had interstitials or exchanged atoms, and none was of NiAl, TiN, Ru, Mo, Rh or Ir.", "doubts": ["Some of these results are doubtful; see the notes after them."], "results": {"r²SCAN": {"the residual resistivity, in µΩ·cm": 51.8, "the same from each cell alone, µΩ·cm": [49.4, 44.4, 61.7], "the same from η of 0.2 to 0.6 eV, µΩ·cm": 54.4, "the same for the perfect crystal, which should give zero, µΩ·cm": 6.6, "states at the Fermi level, per eV and atom": 0.62, "the perfect crystal's states there": 0.51}, "PBEsol": {"the residual resistivity, in µΩ·cm": 50.2, "the same from each cell alone, µΩ·cm": [47.6, 43.2, 59.8], "the same from η of 0.2 to 0.6 eV, µΩ·cm": 52.9, "the same for the perfect crystal, which should give zero, µΩ·cm": 7.0, "states at the Fermi level, per eV and atom": 0.68, "the perfect crystal's states there": 0.54}, "LDA": {"the residual resistivity, in µΩ·cm": 49.9, "the same from each cell alone, µΩ·cm": [47.3, 42.9, 59.5], "the same from η of 0.2 to 0.6 eV, µΩ·cm": 52.7, "the same for the perfect crystal, which should give zero, µΩ·cm": 7.0, "states at the Fermi level, per eV and atom": 0.68, "the perfect crystal's states there": 0.54}}, "the methods' range, as % of their mean": 4, "the resistivity over the number of defects for each 100 of all the sites, µΩ·cm": {"r²SCAN": 8.3, "PBEsol": 8.0, "LDA": 8.0}, "each element's rough share of the states at the Fermi level within the atoms' spheres, in r²SCAN, %": {"Mo": 95, "N": 4, "O": 1}, "the relaxed cells, in PBEsol": {"density, g/cm³": 9.63, "the perfect crystal's density, g/cm³": 9.58, "swelling over the perfect crystal with as many sites, % by volume (unsure by 0.5 points or more)": -0.3, "the largest principal strain of any cell against the perfect crystal, at equal volumes, % (unsure by up to 2 points)": 2.1, "rms move of the atoms from their sites, Å": 0.1, "shortest and typical distance from an atom of the first element to the nearest of the second, Å": {"O–O": [2.62, 4.03], "O–N": [2.66, 2.76], "O–Mo": [2.07, 2.11], "N–N": [2.73, 2.82], "N–Mo": [2.01, 2.07], "Mo–Mo": [2.62, 2.74]}}, "the first cell": {"vectors, Å": [[-6.362, -10.554, -4.051], [10.54, -6.335, -3.94], [2.183, -6.304, 11.974]], "atoms, Å": [["N", 2.09, -14.77, -3.96], ["N", 2.08, -12.66, -1.93], ["N", 2.15, -16.85, 5.86], ["N", 4.22, -14.79, 2.02], ["N", 6.31, -14.76, -3.87], ["N", 6.31, -12.68, -2.07], ["N", 6.45, -19.02, 4.08], ["N", -4.23, -12.63, 0.11], ["N", 6.27, -16.89, -1.99], ["N", -2.15, -10.57, -4.05], ["N", -2.09, -8.44, -2.01], ["N", -2.1, -14.77, 3.82], ["N", -2.13, -12.65, 6.03], ["N", -0.02, -10.56, 1.94], ["N", 2.14, -10.55, -4.13], ["N", 2.13, -14.78, 3.96], ["N", 4.21, -12.65, -0.02], ["N", 4.22, -10.56, 1.91], ["N", 6.34, -10.54, -4.0], ["N", 6.35, -8.41, -2.06], ["N", 6.38, -14.76, 3.99], ["N", 6.3, -12.63, 6.03], ["N", 8.46, -12.67, 0.08], ["N", 8.45, -10.54, 2.08], ["N", -2.08, -10.55, 4.02], ["N", 8.44, -14.76, 2.0], ["N", 0.01, -8.42, -0.12], ["N", 0.1, -12.65, 7.89], ["N", 0.06, -10.51, 9.96], ["N", 2.11, -10.57, 4.11], ["N", 2.12, -8.41, 5.97], ["N", 4.17, -8.44, -0.02], ["N", 4.24, -6.31, 1.91], ["N", 4.34, -12.62, 7.96], ["N", 2.12, -4.2, -1.89], ["N", 6.35, -10.53, 3.94], ["N", 6.28, -8.4, 5.93], ["N", 8.45, -8.44, -0.01], ["N", 2.04, -16.87, -1.97], ["N", 6.38, -4.2, -2.14], ["N", 0.04, -4.25, 0.06], ["N", 0.03, -2.1, 1.99], ["N", 0.08, -8.41, 7.98], ["N", 10.55, -12.62, 6.03], ["N", 2.11, -6.35, 4.11], ["N", 2.12, -4.2, 6.07], ["N", 4.23, -4.22, 0.1], ["N", -2.09, -12.67, -2.07], ["N", 4.34, -8.4, 7.89], ["N", -0.04, -14.75, 2.01], ["N", -6.26, -10.57, -3.99], ["N", 4.21, -14.77, -6.09], ["O", 2.28, -19.0, 3.97], ["O", 4.24, -16.93, 0.17], ["O", 6.33, -16.87, 6.05], ["O", 0.02, -12.64, -0.08], ["O", 2.1, -8.43, -1.91], ["O", 2.08, -12.59, 5.94], ["O", -0.01, -6.3, 1.91], ["O", 8.61, -12.6, 8.03], ["O", 10.58, -10.53, 3.95], ["O", 4.11, -18.9, 1.96], ["O", -2.07, -16.87, 6.11], ["O", 0.05, -16.86, -0.14], ["Mo", 2.09, -14.77, -1.86], ["Mo", 4.21, -14.76, -3.98], ["Mo", 4.17, -14.7, -0.08], ["Mo", 2.1, -14.74, 1.86], ["Mo", 2.19, -18.97, 6.1], ["Mo", 4.41, -19.0, 4.07], ["Mo", 2.09, -12.65, -4.02], ["Mo", -0.02, -12.61, -2.22], ["Mo", 4.33, -16.83, 2.26], ["Mo", 6.41, -16.9, 0.11], ["Mo", 6.39, -16.86, 3.91], ["Mo", 4.21, -16.88, 5.76], ["Mo", 6.35, -14.79, -1.78], ["Mo", -2.14, -8.45, 0.09], ["Mo", -2.12, -8.43, 3.85], ["Mo", 6.34, -14.81, 1.9], ["Mo", 4.28, -12.7, -5.8], ["Mo", -2.03, -12.59, 8.11], ["Mo", 6.32, -12.65, -4.14], ["Mo", 4.22, -12.6, -2.1], ["Mo", -4.32, -12.66, 2.18], ["Mo", -2.21, -12.64, 0.02], ["Mo", -2.11, -12.69, 3.93], ["Mo", 6.34, -18.98, 1.97], ["Mo", -2.07, -10.54, -1.94], ["Mo", -0.02, -10.56, -4.0], ["Mo", -0.01, -10.47, -0.15], ["Mo", -2.14, -10.53, 1.92], ["Mo", -2.07, -14.72, 5.94], ["Mo", 0.03, -14.8, 4.09], ["Mo", 0.06, -14.77, 7.86], ["Mo", -4.24, -8.45, -2.02], ["Mo", 0.0, -12.67, 2.07], ["Mo", 2.15, -12.7, 0.15], ["Mo", 2.1, -12.68, 3.81], ["Mo", -0.04, -12.69, 5.82], ["Mo", 2.06, -10.61, -2.01], ["Mo", 4.22, -10.51, -3.8], ["Mo", 4.24, -10.53, -0.19], ["Mo", 2.12, -10.55, 2.01], ["Mo", 2.18, -14.77, 6.07], ["Mo", 4.26, -14.69, 4.11], ["Mo", 4.32, -14.76, 7.9], ["Mo", -0.04, -8.45, -2.22], ["Mo", 4.24, -12.66, 2.08], ["Mo", 6.37, -12.64, 0.02], ["Mo", 6.32, -12.65, 3.93], ["Mo", 4.24, -12.64, 5.87], ["Mo", 6.34, -10.55, -1.91], ["Mo", 8.48, -10.55, -3.87], ["Mo", 8.43, -10.54, -0.02], ["Mo", 6.32, -10.56, 1.85], ["Mo", 6.38, -14.69, 6.1], ["Mo", 8.49, -14.73, 4.09], ["Mo", 6.34, -8.5, -4.15], ["Mo", 4.3, -8.4, -2.12], ["Mo", 8.5, -12.64, 2.17], ["Mo", 0.02, -6.32, 4.07], ["Mo", 10.52, -12.7, 3.93], ["Mo", 8.43, -12.64, 5.9], ["Mo", -2.05, -10.53, 6.1], ["Mo", 0.03, -10.62, 4.03], ["Mo", 0.06, -10.55, 7.87], ["Mo", 8.55, -16.91, 5.89], ["Mo", -0.05, -8.51, 1.99], ["Mo", 2.1, -8.41, 0.23], ["Mo", 2.1, -8.45, 3.86], ["Mo", 0.01, -8.42, 5.89], ["Mo", -2.09, -6.34, -1.99], ["Mo", 2.21, -12.64, 8.07], ["Mo", 0.04, -6.35, -0.22], ["Mo", 8.37, -12.7, -2.01], ["Mo", 2.19, -10.47, 6.2], ["Mo", 4.19, -10.54, 4.01], ["Mo", 4.27, -10.51, 7.98], ["Mo", 2.17, -10.52, 9.93], ["Mo", 4.25, -8.44, 2.08], ["Mo", 6.32, -8.45, 0.04], ["Mo", 6.28, -8.48, 3.84], ["Mo", 4.21, -8.42, 5.8], ["Mo", 2.11, -6.26, -1.92], ["Mo", 6.39, -12.61, 8.11], ["Mo", 4.23, -6.33, -0.18], ["Mo", 2.19, -6.3, 1.99], ["Mo", 6.33, -10.52, 6.04], ["Mo", 8.42, -10.51, 4.17], ["Mo", 8.48, -10.51, 7.74], ["Mo", 4.28, -4.21, -2.01], ["Mo", 8.42, -8.43, 2.08], ["Mo", 10.57, -8.4, 0.15], ["Mo", 4.13, -19.01, -0.17], ["Mo", 1.96, -18.95, 1.85], ["Mo", 6.37, -6.31, -1.82], ["Mo", 10.75, -12.66, 8.12], ["Mo", 8.45, -6.34, -0.01], ["Mo", 6.32, -6.36, 1.8], ["Mo", 10.6, -10.57, 6.09], ["Mo", -4.16, -14.76, 4.12], ["Mo", 6.33, -21.11, 3.8], ["Mo", 2.1, -14.79, -6.05], ["Mo", 0.06, -4.16, 2.16], ["Mo", 2.13, -4.26, 0.2], ["Mo", 2.13, -4.21, 3.96], ["Mo", 10.55, -10.61, 1.83], ["Mo", 10.65, -14.75, 6.13], ["Mo", 2.19, -8.4, 8.08], ["Mo", 0.01, -2.13, -0.12], ["Mo", 8.45, -8.44, -2.1], ["Mo", 2.09, -6.3, 6.2], ["Mo", 4.12, -6.35, 4.01], ["Mo", -2.08, -16.86, 3.92], ["Mo", 2.09, -6.32, 9.94], ["Mo", 4.24, -4.2, 2.2], ["Mo", -0.03, -14.74, -4.08], ["Mo", 0.04, -14.76, -0.11], ["Mo", -2.12, -14.78, 1.73], ["Mo", 4.31, -8.46, 10.0], ["Mo", 6.39, -8.39, 8.03], ["Mo", -2.11, -12.67, -4.18], ["Mo", -4.21, -12.67, -1.99], ["Mo", -0.05, -16.83, 2.03], ["Mo", 2.15, -16.87, 0.11], ["Mo", 2.06, -16.83, 3.77], ["Mo", 0.09, -16.91, 5.83], ["Mo", 4.23, -16.88, -5.84], ["Mo", -4.21, -10.56, -3.75], ["Mo", -4.22, -10.53, -0.15], ["Mo", 4.16, -16.92, -2.0]]}, "notes_on_the_results": {"doubts": ["The perfect crystal should give zero, but gives 6.6 µΩ·cm in r²SCAN, 7.0 µΩ·cm in PBEsol and 7.0 µΩ·cm in LDA, as the fit can take low transitions between a crystal's own bands for scattering, and a distorted host may truly scatter. This value may be too high by about as much.", "Even with no defects, the shaken crystal's atoms ended 0.11 Å (rms) from the sites that another functional gave, so the host is unstable, or its structure depends on the functional. Its own distortion is in these values and in the perfect crystal's.", "Even the perfect crystal changed its shape by 3% as it relaxed, from the one that another functional gave, and so may no longer have the named structure."]}, "run_times": ["relaxations with the learned potential PET-MAD, and not DFT, 4 runs (192 atoms): 38 to 720 s each on 4 vCPUs (AMD EPYC).", "PBEsol relaxation, in VASP, 10 runs (192 atoms): 1,484 to 5,954 s each on 32 vCPUs (AMD EPYC, Intel Xeon).", "r²SCAN single point with optical matrix elements, in VASP, 6 runs (192 atoms): 1,246 to 3,157 s each on 32 vCPUs (AMD EPYC).", "PBEsol single point with optical matrix elements, in VASP, 6 runs (192 atoms): 1,261 to 2,677 s each on 32 vCPUs (AMD EPYC, Intel Xeon).", "LDA single point with optical matrix elements, in VASP, 6 runs (192 atoms): 1,102 to 2,398 s each on 32 vCPUs (AMD EPYC, Intel Xeon)."]}